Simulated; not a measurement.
{"formula": "Ag2CuMnO4", "space_group": "P2/m", "property": "relaxed structure and formation energy", "method": {"name": "r²SCAN+U (U = 3 eV on Cu and 1.7 eV on Mn)", "program": "dft", "known_error": "On oxides, oxysalts and halides of mono- and divalent Cu in our tests, each left out of the fit of its elements' energies, it missed measured formation enthalpies by 0.02 eV per atom on average. Its competing phases and elements may have used one too. Put on one zero, their energies agreed within 0.13 meV per atom in nine of ten, but about one magnetic run in fifty ended in another state."}, "notes": ["DFT took every step of the relaxation. No distortion of lower symmetry was looked for, except any that an order of spins or orbitals brings, so the crystal may be unstable against one.", "The hull is built from a list of measured and predicted phases of these elements, in the same method. Most of those were relaxed by a learned potential and then loosely by DFT, which in a few left the potential's cell as it was.", "The energies of the metals with a U, and of O₂, F₂ and Cl₂, each have a shift that is fitted to measured formation enthalpies.", "A label such as Ag1 counts that element's sites, in the structure's order.", "The formation energy is relative to fcc Ag, Cu's fitted energy, Mn's fitted energy and O₂'s fitted energy.", "Its gap is called direct or indirect in the zone of the magnetic cell, which is twice as large as the crystal's primitive cell and folds its bands.", "In our tests on ten oxides and oxychlorides of divalent Cu, the gap in r²SCAN with a U missed measured ones by 0.4 eV on average, and was from 1.0 too narrow to 0.4 too wide.", "r²SCAN+U can choose the wrong magnetic order, or give one to a crystal that really has none.", "Where Cu is beyond divalent, the gap and the moments can be false: r²SCAN with a U gave both to LaCuO₃, whose films are paramagnetic metals (Wang et al., arXiv:2504.07369, 2025)."], "caution": "Some of these results are doubtful; see the notes after them.", "values": {"formation_energy_eV_per_atom": -0.979, "energy_above_hull_meV_per_atom": 51, "band_gap_eV": 0.16, "gap_is_direct": false, "least_direct_gap_eV": 0.18, "density_g_per_cm3": 6.96, "volume_Å3_per_atom": 11.87, "magnetic_order": "antiferromagnetic", "kind_of_order_is_decided_in_this_method": true, "net_moment_μB_per_formula_unit": 0.0, "dimensions_of_bonding": 3, "is_polar": false, "nearest_neighbours_Å": {"Mn–O": 1.86, "Cu–O": 1.98, "Ag–O": 2.04}, "neighbours": {"Ag1": "2 O at 2.04 Å (180° apart) and 6 Ag (4 at 2.97 and 2 at 2.99 Å)", "Ag2": "2 O at 2.14 Å (180° apart) and 6 Ag (4 at 2.97 and 2 at 2.99 Å)", "Cu": "6 O (2 at 1.98 and 4 at 2.10 Å) [CuO₆ octahedron, angles 79 to 101°]", "Mn": "6 O (2 at 1.86 and 4 at 1.96 Å) [MnO₆ octahedron, angles 81 to 99°]", "O1": "1 Mn at 1.86 Å, 1 Ag at 2.04 Å and 2 Cu at 2.10 Å", "O2": "2 Mn at 1.96 Å, 1 Cu at 1.98 Å and 1 Ag at 2.14 Å"}, "shortest_distances_of_other_pairs_Å": {"Cu–Mn": 2.97, "Cu–Cu": 2.99, "Mn–Mn": 2.99, "Ag–Cu": 3.5, "Ag–Mn": 3.5}, "lowest_mixture_of_other_formulas": [{"formula": "Ag4Mn3O8", "space_group": "R32", "share_of_atoms": 0.625, "formation_energy_eV_per_atom": -1.216, "structure_is_from": "the Materials Project"}, {"formula": "Ag2Cu2O3", "space_group": "I4_1/amd", "share_of_atoms": 0.292, "formation_energy_eV_per_atom": -0.55, "structure_is_from": "the Materials Project"}, {"formula": "CuO", "space_group": "C2/c", "share_of_atoms": 0.083, "formation_energy_eV_per_atom": -0.813, "structure_is_from": "the Materials Project"}], "energy_above_that_mixture_meV_per_atom": 9, "lower_form_from_a_second_start": {"space_group": "P2/m", "cell": {"a": 5.426, "b": 2.904, "c": 6.456, "beta": 109.47}, "sites": [["Ag", "1a", 0, 0, 0], ["Ag", "1e", 0.5, 0.5, 0], ["Cu", "1f", 0, 0.5, 0.5], ["Mn", "1g", 0.5, 0, 0.5], ["O", "2m", 0.1272, 0, 0.3516], ["O", "2n", 0.4536, 0.5, 0.6736]]}}, "structure": {"cell": {"a": 5.126, "b": 2.988, "c": 6.476, "beta": 106.74}, "sites": [["Ag", "1a", 0, 0, 0], ["Ag", "1e", 0.5, 0.5, 0], ["Cu", "1f", 0, 0.5, 0.5], ["Mn", "1g", 0.5, 0, 0.5], ["O", "2m", 0.139, 0, 0.3284], ["O", "2n", 0.3942, 0.5, 0.6549]], "relaxed_in": "r²SCAN+U (U = 3 eV on Cu and 1.7 eV on Mn)", "before_relaxation": {"source": "a calculated one from the Materials Project", "space_group": "P2/m", "cell": {"a": 5.279, "b": 3.071, "c": 6.498, "beta": 105.98}, "sites": [["Ag", "1a", 0, 0, 0], ["Ag", "1e", 0.5, 0.5, 0], ["Cu", "1f", 0, 0.5, 0.5], ["Mn", "1g", 0.5, 0, 0.5], ["O", "2m", 0.1244, 0, 0.34], ["O", "2n", 0.3969, 0.5, 0.6632]]}}, "notes_on_the_results": {"notes": ["Started from a learned potential's guess instead, DFT relaxes the crystal into another form, with space group P2/m and 11.99 Å³ per atom, which is 47 meV per atom lower. That form is antiferromagnetic, with moments of up to 2.68 μB within atomic spheres.", "Neighbours in that form: Ag1 has 2 O at 2.14 Å (180° apart) and 6 Ag (2 at 2.90 and 4 at 3.08 Å). Ag2 has 2 O at 2.04 Å (180° apart) and 6 Ag (2 at 2.90 and 4 at 3.08 Å). Cu has 6 O (4 at 1.99 and 2 at 2.34 Å) [CuO₆ octahedron, uneven bonds, angles 76 to 104°]. Mn has 6 O (4 at 1.90 and 2 at 1.93 Å) [MnO₆ octahedron, angles 80 to 100°]. O1 has 1 Mn at 1.93 Å, 2 Cu at 1.99 Å and 1 Ag at 2.14 Å. O2 has 2 Mn at 1.90 Å, 1 Ag at 2.04 Å and 1 Cu at 2.34 Å. The shortest Cu–Cu distance is 2.90 Å, Mn–Mn 2.90 Å, Cu–Mn 3.08 Å, Ag–Cu 3.46 Å and Ag–Mn 3.46 Å.", "The other values and the later notes are of the crystal, and not of that form.", "The crystal lies 51 meV per atom above another structure of this formula, one from our own calculations in space group C2/m. That structure has a formation energy of −1.030 eV per atom and 12.1 Å³ per atom, and is listed with 8 atoms in its primitive cell. On its own mesh of k-points, that structure's gap is 0.8 eV in r²SCAN+U (a full calculation may find another magnetic order, and a gap that differs by about 1 eV).", "Occupations of the d shells' natural orbitals, out of 1 for each spin, with U = 3 eV on Cu and 1.7 eV on Mn: Cu, majority 1.00 × 2, 0.99 × 3 and minority 1.00 × 3, 0.98, 0.32; Mn, majority 0.99 × 3, 0.51, 0.50 and minority 0.33, 0.29, 0.16, 0.13, 0.08.", "The electrons with a U may settle in several states, and this is the lowest that a search found in this cell."]}, "run_times": {"relaxation_and_ground_state": ["r²SCAN+U single point, 49 runs: from 9 s (8 atoms, 96 k-points, spin-polarised) to 36 s (8 atoms, 384 k-points, spin-polarised) on 4 vCPUs (AMD EPYC), summing to 15 min.", "r²SCAN+U single point, 25 runs (spin-polarised): from 9 s (16 atoms, 96 k-points, light settings) to 64 s (32 atoms, 60 k-points, light settings) on 16 vCPUs (AMD EPYC), summing to 8.9 min.", "r²SCAN+U search for the lowest filling of the orbitals, 4 runs (spin-polarised, light settings): from 7 s to 31 s (both of those: 8 atoms, 30 k-points) on 4 vCPUs (AMD EPYC), summing to 63 s.", "r²SCAN+U relaxation, 6 runs (spin-polarised): from 11 s (8 atoms, 144 k-points, 6 steps) to 23 s (8 atoms, 384 k-points, 6 steps) on 16 vCPUs (AMD EPYC), summing to 1.8 min.", "r²SCAN+U single point with band energies, 3 runs (16 atoms, 480 k-points, spin-polarised): from 30 s (bands at 20 k-points) to 47 s (bands at 194 k-points) on 16 vCPUs (AMD EPYC), summing to 1.8 min.", "Together these used 4.4 vCPU-hours."]}}